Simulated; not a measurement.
{"formula": "La2OSe2", "space_group": "P2_1/c", "property": "spin–orbit splittings at the band edges", "method": {"name": "r²SCAN with spin–orbit coupling", "program": "dft", "known_error": "In our tests on 11 semiconductors with no atom heavier than tellurium, r²SCAN's split-off energies were typically 5% under the measured ones (in Carrier and Wei, arXiv:cond-mat/0403409), while its gaps are usually too narrow, and its spin splittings have had only one test against measurement (Sakano et al., arXiv:1205.3005)."}, "notes": ["The bands, and so the gap, were made self-consistent with spin–orbit coupling, with no atom moved.", "The crystal has an inversion, which with time reversal keeps every level twofold, so no band's spins are split.", "Coordinates of k are in the reciprocal axes of the conventional cell.", "The remaining notes are on the crystal's structure and ground state.", "The gap in r²SCAN is typically 20 to 30% too narrow, by our tests."], "caution": "Some of these results are doubtful; see the notes after them.", "values": {"r²SCAN_gap_without_the_coupling_eV": 2.5, "r²SCAN_gap_with_the_coupling_eV": 2.44, "valence_top_at": "Γ", "conduction_bottom_at": "near k = (0.5, 0.37, 0)", "valence_spin_splitting_meV": 0, "valence_spin_splitting_coefficient_α_eV_Å": 0, "conduction_spin_splitting_meV": 0, "conduction_spin_splitting_coefficient_α_eV_Å": 0}, "structure": {"cell": {"a": 9.011, "b": 7.487, "c": 7.453, "beta": 99.47}, "sites": [["La", "4e", 0.0761, 0.1432, 0.3227], ["La", "4e", 0.3563, 0.5524, 0.2448], ["O", "4e", 0.1143, 0.0845, 0.6484], ["Se", "4e", 0.1762, 0.6359, 0.561], ["Se", "4e", 0.4213, 0.2243, 0.4719]], "relaxed_in": "r²SCAN", "starting_structure": "a calculated one from the Materials Project"}, "ground_state": {"method": "r²SCAN", "program": "dft", "energy_above_hull_meV_per_atom": 0, "magnetic_order": "none"}, "notes_on_the_results": {"notes": ["Without the coupling, the valence edge at Γ has three levels within 289 meV. With it, the second pair of levels there lies 225 meV lower than the first, and the third 495 meV lower. The closest fit to one threefold level has a split-off energy of 326 meV. That doesn't count as a value, since without the coupling another level lies only 209 meV beyond them, and may be among those pairs.", "Without the coupling, the conduction edge isn't a threefold level that lies clear of the other bands, so it gets no split-off energy."]}, "run_times": {"this_property": ["r²SCAN+SOC single point with band energies (20 atoms, 3×3×3 k-mesh, with a search for the band edges over many further k-points): 44 s on 16 vCPUs (AMD EPYC)."]}}